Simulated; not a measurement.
{"series": "Core levels of the products of the adsorption of O3 on H-ended (100) faces", "what_changes": "the semiconductor", "about": "These values are gathered from the members' own records, and the series may have further members that aren't given here. A pair of members is compared in the methods that have both. The methods disagree on it if two put it in opposite orders, each by more than any stated margin, and it's otherwise too close to tell if one is within that margin. Signs are counted likewise. A percentage is null where the mean size is within the margin. Agreement between methods doesn't show that they're right.", "quantities": [{"quantity": "O 1s binding energy from the clean face's vacuum level, in eV", "methods_and_checks": ["Plane-wave PAW DFT in VASP 6.6.1, as the difference of total energies with and without a core hole, corrected on a surface for the hole's periodic images. Each functional takes the same structure, which r²SCAN+rVV10 in our DFT code relaxed, mostly from a learned potential's proposal. Each element's binding energies are tied to one measured line, so the functionals' agreement on their size shows little, and it's their changes between members that test them. The runs have a frozen core, and on our test molecules r²SCAN's 2p shifts of Al, Si, P and S were on average 6 to 7% larger than all-electron PySCF's, by up to 0.6 eV, and some metals' were off by as large a share or more. A small shift whose initial- and final-state parts nearly cancel can be off by a larger one. A member with unlike atoms of an element gives the sort that its note names. Unless the quantity names an element, that atom can be of another element from one member to the next, as the one that binds comes first. Outside metals each face has its own zero, its vacuum level, so a change of binding energy between faces includes that of their potentials, and spectra wouldn't show it as it stands. Members can differ in their site and coverage, and their own records have the known errors."], "members": [{"member": "Si₀.₅Ge₀.₅(100)-(2×1), with one H on each dimer atom", "note": "1s of O, bonded to 2 Si of the surface", "r²SCAN": 535.98, "HSE06": 535.87, "PBEsol": 536.02}, {"member": "Ge(100)-(2×1), with one H on each dimer atom", "note": "1s of O in HO3, bonded to O, and to Ge of the surface; its own record has a doubt. Its energy was slow to settle, probably as electrons drifted into a level that the hole pulls down, so every functional's value may include some or all of that transfer. Its values, but for PBEsol's, are from a second start, which stops sooner, with less transfer of electrons, and where a transfer is real the first may be the better.", "r²SCAN": 536.51, "HSE06": 536.56, "PBEsol": 536.54}], "agreement": {"margin": 0.1, "all methods": {"on_each_member's_sign": {"agree": 2, "disagree": 0}, "on_each_pair's_order": {"agree": 1, "disagree": 0}}, "HSE06 against r²SCAN": {"on_each_member's_sign": {"agree": 2, "disagree": 0}, "on_each_pair's_order": {"agree": 1, "disagree": 0}, "mean_difference": -0.03, "mean_absolute_difference_as_percent_of_the_mean_size": 0.0, "mean_absolute_difference_in_changes_between_members_as_percent_of_their_mean_size": 30.2}, "PBEsol against r²SCAN": {"on_each_member's_sign": {"agree": 2, "disagree": 0}, "on_each_pair's_order": {"agree": 1, "disagree": 0}, "mean_difference": 0.035, "mean_absolute_difference_as_percent_of_the_mean_size": 0.0, "mean_absolute_difference_in_changes_between_members_as_percent_of_their_mean_size": 1.9}}}, {"quantity": "shift from free O3's O bonded to O, in eV", "methods_and_checks": ["Plane-wave PAW DFT in VASP 6.6.1, as the difference of total energies with and without a core hole, corrected on a surface for the hole's periodic images. Each functional takes the same structure, which r²SCAN+rVV10 in our DFT code relaxed, mostly from a learned potential's proposal. Each element's binding energies are tied to one measured line, so the functionals' agreement on their size shows little, and it's their changes between members that test them. The runs have a frozen core, and on our test molecules r²SCAN's 2p shifts of Al, Si, P and S were on average 6 to 7% larger than all-electron PySCF's, by up to 0.6 eV, and some metals' were off by as large a share or more. A small shift whose initial- and final-state parts nearly cancel can be off by a larger one. A member with unlike atoms of an element gives the sort that its note names. Unless the quantity names an element, that atom can be of another element from one member to the next, as the one that binds comes first. Outside metals each face has its own zero, its vacuum level, so a change of binding energy between faces includes that of their potentials, and spectra wouldn't show it as it stands. Members can differ in their site and coverage, and their own records have the known errors."], "members": [{"member": "Si₀.₅Ge₀.₅(100)-(2×1), with one H on each dimer atom", "note": "1s of O, bonded to 2 Si of the surface; counted from free O3's O bonded to O", "r²SCAN": -5.77, "HSE06": -5.88, "PBEsol": -5.75}, {"member": "Ge(100)-(2×1), with one H on each dimer atom", "note": "1s of O in HO3, bonded to O, and to Ge of the surface; counted from free O3's O bonded to O; its own record has a doubt. Its energy was slow to settle, probably as electrons drifted into a level that the hole pulls down, so every functional's value may include some or all of that transfer. Its values, but for PBEsol's, are from a second start, which stops sooner, with less transfer of electrons, and where a transfer is real the first may be the better.", "r²SCAN": -5.24, "HSE06": -5.2, "PBEsol": -5.24}], "agreement": {"margin": 0.1, "all methods": {"on_each_member's_sign": {"agree": 2, "disagree": 0}, "on_each_pair's_order": {"agree": 1, "disagree": 0}}, "HSE06 against r²SCAN": {"on_each_member's_sign": {"agree": 2, "disagree": 0}, "on_each_pair's_order": {"agree": 1, "disagree": 0}, "mean_difference": -0.035, "mean_absolute_difference_as_percent_of_the_mean_size": 1.4, "mean_absolute_difference_in_changes_between_members_as_percent_of_their_mean_size": 28.3}, "PBEsol against r²SCAN": {"on_each_member's_sign": {"agree": 2, "disagree": 0}, "on_each_pair's_order": {"agree": 1, "disagree": 0}, "mean_difference": 0.01, "mean_absolute_difference_as_percent_of_the_mean_size": 0.2, "mean_absolute_difference_in_changes_between_members_as_percent_of_their_mean_size": 3.8}}}, {"quantity": "shift from the substrate's own line, of a surface atom that the species has changed, in eV", "methods_and_checks": ["Plane-wave PAW DFT in VASP 6.6.1, as the difference of total energies with and without a core hole, corrected on a surface for the hole's periodic images. Each functional takes the same structure, which r²SCAN+rVV10 in our DFT code relaxed, mostly from a learned potential's proposal. Each element's binding energies are tied to one measured line, so the functionals' agreement on their size shows little, and it's their changes between members that test them. The runs have a frozen core, and on our test molecules r²SCAN's 2p shifts of Al, Si, P and S were on average 6 to 7% larger than all-electron PySCF's, by up to 0.6 eV, and some metals' were off by as large a share or more. A small shift whose initial- and final-state parts nearly cancel can be off by a larger one. A member with unlike atoms of an element gives the sort that its note names. Unless the quantity names an element, that atom can be of another element from one member to the next, as the one that binds comes first. Outside metals each face has its own zero, its vacuum level, so a change of binding energy between faces includes that of their potentials, and spectra wouldn't show it as it stands. Members can differ in their site and coverage, and their own records have the known errors."], "members": [{"member": "Si₀.₅Ge₀.₅(100)-(2×1), with one H on each dimer atom", "note": "2p3/2 of surface Si bonded to H and Si, and to 2 O of the species", "r²SCAN": 1.81, "HSE06": 1.78, "PBEsol": 1.6}, {"member": "Ge(100)-(2×1), with one H on each dimer atom", "note": "3d5/2 of surface Ge bonded to 3 Ge, and to O of the species", "r²SCAN": 0.47, "HSE06": 0.51, "PBEsol": 0.41}], "agreement": {"margin": 0.1, "all methods": {"on_each_member's_sign": {"agree": 2, "disagree": 0}, "on_each_pair's_order": {"agree": 1, "disagree": 0}}, "HSE06 against r²SCAN": {"on_each_member's_sign": {"agree": 2, "disagree": 0}, "on_each_pair's_order": {"agree": 1, "disagree": 0}, "mean_difference": 0.005, "mean_absolute_difference_as_percent_of_the_mean_size": 3.1, "mean_absolute_difference_in_changes_between_members_as_percent_of_their_mean_size": 5.2}, "PBEsol against r²SCAN": {"on_each_member's_sign": {"agree": 2, "disagree": 0}, "on_each_pair's_order": {"agree": 1, "disagree": 0}, "mean_difference": -0.135, "mean_absolute_difference_as_percent_of_the_mean_size": 11.8, "mean_absolute_difference_in_changes_between_members_as_percent_of_their_mean_size": 11.2}}}]}